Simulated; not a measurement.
{"film": "amorphous SiBCN with 8% H", "gas": "HF", "bond": "Si–N", "reaction": "Si–N + HF → Si–F + H–N", "method": "Plane-wave PAW DFT in VASP 6.6.1, at Γ, in fixed periodic cells with one molecule and no spin. The learned potential PET-MAD, with D3(BJ), proposed paths from each bond's roomiest sides, chose the bonds that DFT repeats, and chose the optimiser's steps. r²SCAN+rVV10 converged every minimum and saddle on its own forces at 400 eV, and relaxed down both sides of each saddle. Vibrations, and the energies that an outcome or a doubt quotes, are also at those settings. The other energies are single points at those structures, at 600 eV and with harder PAW datasets for most non-metals, in r²SCAN+rVV10, r²SCAN, rev-vdW-DF2 and PBE0-D3(BJ), of which the last three may prefer other structures. The top and the products were also tried as a triplet and with opposed spins, in r²SCAN+rVV10.", "cells": "The film is modelled by 5 periodic cells, with no surface, which were chosen from 12 for a low energy and a wide gap. Each was built from chosen groups, with no dangling bond, by Wooten, Winer and Weaire's bond switching on our own rough springs, at a chosen 2.3 g/cm³, so its chemistry is assumed, and a deposited film has more defects. The learned potential PET-MAD-S 1.6 then relaxed each, with or without a brief anneal, and kept whichever of 20 or more local disturbances lowered it, and r²SCAN+rVV10 relaxed it to zero stress. Relaxing them broke a few bonds in four of the five, so their gaps and their easiest reactions may be those of defects. This record uses 3 of them, with their atoms relaxed again in VASP.", "atoms_in_a_cell": {"Si": 28, "B": 24, "N": 54, "C": 8, "H": 10}, "check_against_measurements": "These reactions missed our check against the literature, which is thin, and covers only H₂O and H₂ at Si–O, Ge–O, Si–Si and Si–N. With zero-point energies, r²SCAN+rVV10's lowest energies of reaction were 0.5 to 1.6 eV under four measured enthalpies, in silica, a sodium silicate and amorphous silicon, with one sign right. That mean error of 1.1 eV, or 530% of their size, misses both our first mark of 35% and the looser 0.3 eV that replaced it. Looking afterwards, we found each measured value between our lowest and typical ones, so these quickly made cells' most strained bonds are probably weaker than those that such measurements see. Only two of three measured orders were right, as H₂ came out harder to free from silicon than from its nitride. Two barriers met their mark of 25% on average, which says little: H₂'s release from silicon was 36% too high, and SiO₂'s typical barrier for H₂O matched a value that a model only extrapolates from the growth of cracks.", "known_errors": "In 14 such reactions of small molecules, all four functionals put the top too low against CCSD(T), by 0.16 to 0.23 eV on average (12 to 18%). So their agreement doesn't bound the error, and a rate may be 10³ to 10⁴ times too high at 25 °C, though tunnelling would raise the true one. Their energies of reaction were 0.03 to 0.05 eV off (4 to 8%). At 26 bonds in films, none of them a sulphide or selenide, our second DFT code agreed in r²SCAN+rVV10 to about 0.01 eV (1 to 2%). So did a 2×2×2 mesh, but for In₂O₃ and silicon's Si–Si, where it was 0.05 to 0.08 eV higher (3 to 13%). The search can miss the molecule's lowest pose near a bond, which leaves a barrier too low. The rest is by the learned potential. In a cell twice as wide, tops moved by 0.05 eV on average (3%) and products by 0.08 eV (13%), mostly down. The choice of random bonds leaves a typical value unsure by about 0.2 eV (11% of a top, and 27% of an energy of reaction), and a lowest value depends on these cells' few most strained bonds. In eight cases of silicon's compounds with no metal, a search with twice the effort moved no lowest or median top or energy of reaction by over 0.07 eV (7% of their mean size).", "definitions": "The molecule H–Y splits across one of the film's bonds M–X, to give M–Y and X–H. Here M is Si, X is N, and Y is the molecule's F. Energies over the free gas include the strain of making room in a cell of fixed volume, which a surface would spare, and which can outweigh the bonds' own energies in a dense film or for a large molecule. The molecule reacts alone, inside the film. A second molecule, a surface, a charge or a radical can lower the barrier greatly. Other reactions, as where H goes to an atom that isn't bonded to M, weren't searched, and may be easier or end lower. These products too may lie lower once they have moved further apart. The top is the path's highest saddle, and the barrier counts from the lowest minimum found before it, which is usually the intact molecule near the bond or bound to M. Its way through the film to that minimum isn't included, and may be the slower step. The potential also proposed other forms of the molecule and of the products near the path's two ends, and the ways between those and the path weren't followed. The energy of reaction is that of the products' lowest form found. Where the film relaxed lower once the gas was taken away, energies count from that. Rates are for one bond, by harmonic transition-state theory, with no tunnelling or back reaction. Only the molecule, M, X and X's own H vibrate, none more softly than 60 cm⁻¹. A prefactor goes with the barrier as given, and so holds the zero-point term. The rate at 1 bar is the rate once there times the chance that a molecule is there, in equilibrium with an ideal gas, and free energies have each gas at 1 bar. The film needn't last at these temperatures.", "search": "The cells have 284 such bonds. The potential searched 24 at random, and 24 more whose tops or products were their cell's lowest in a quicker look at the rest. At the random ones it found products that didn't last at 9, a saddle at 5, other bonds reacting too or instead at 4, the molecule splitting at another bond first at 3, the molecule falling apart once it was put there at 2 and no path at 1. Those counts aren't DFT's. At each bond with a barrier the potential then tried eight more poses of the intact molecule, and any in which the film had moved far or settled was passed over. DFT relaxed the lowest if it looked likely to add at least 0.08 eV and a tenth to the barrier, beyond any lasting change of the film at the path's start. ", "summary_eV": {"the lowest top over the free gas": {"r²SCAN+rVV10": -0.74, "r²SCAN": -0.59, "rev-vdW-DF2": -0.68, "PBE0-D3(BJ)": -0.61, "note": "Of the 6 bonds studied, the molecule falls apart with no barrier once it's put there at 1. The lowest start with no barrier lies about 1.9 eV over the free gas, in r²SCAN+rVV10. M and X stay bonded."}, "the barrier at the bond with the lowest top": {"r²SCAN+rVV10": 0.17, "r²SCAN": 0.17, "rev-vdW-DF2": 0.16, "PBE0-D3(BJ)": 0.21, "note": "Of the 6 bonds studied, the molecule falls apart with no barrier once it's put there at 1. M and X stay bonded."}, "the lowest energy of reaction": {"r²SCAN+rVV10": -3.05, "r²SCAN": -2.9, "rev-vdW-DF2": -2.66, "PBE0-D3(BJ)": -2.98}, "a typical top over the free gas": {"r²SCAN+rVV10": 0.82, "r²SCAN": 1.0, "rev-vdW-DF2": 0.87, "PBE0-D3(BJ)": 0.93, "note": "It's over 2 bonds. The potential found a path of this reaction's own at only 7 of 24 random bonds. Of the 3 typical bonds studied, the molecule falls apart with no barrier once it's put there at 1. M and X stay bonded at 1 of them."}, "a typical barrier": {"r²SCAN+rVV10": 1.03, "r²SCAN": 1.03, "rev-vdW-DF2": 0.98, "PBE0-D3(BJ)": 1.04, "note": "It's over 2 bonds. The potential found a path of this reaction's own at only 7 of 24 random bonds. Of the 3 typical bonds studied, the molecule falls apart with no barrier once it's put there at 1. M and X stay bonded at 1 of them."}, "a typical energy of reaction": {"r²SCAN+rVV10": -0.24, "r²SCAN": -0.07, "rev-vdW-DF2": -0.09, "PBE0-D3(BJ)": -0.2, "note": "It's over 3 bonds. The potential found a path of this reaction's own at only 7 of 24 random bonds. M and X stay bonded at 2 of them."}}, "methods_agree_on": {"the sign of the lowest energy of reaction": true, "the sign of a typical energy of reaction": true, "the order of the bonds' tops": true, "the order of their energies of reaction": true}, "bonds": [{"cell": 1, "atoms_M_and_X": [5, 55], "chosen_for": "being typical", "no_result": "r²SCAN+rVV10 gave no result here. The products fell back."}, {"cell": 1, "atoms_M_and_X": [14, 66], "chosen_for": "low products", "outcome": "The path has one saddle. The barrier counts from another minimum of the molecule's, which lies 0.27 eV under the path's start.", "over_the_free_gas_and_the_bare_film_eV": {"before the top": {"r²SCAN+rVV10": -0.62, "r²SCAN": -0.47, "rev-vdW-DF2": -0.51, "PBE0-D3(BJ)": -0.53}, "top": {"r²SCAN+rVV10": 0.07, "r²SCAN": 0.24, "rev-vdW-DF2": 0.19, "PBE0-D3(BJ)": 0.2}, "products": {"r²SCAN+rVV10": -3.05, "r²SCAN": -2.9, "rev-vdW-DF2": -2.66, "PBE0-D3(BJ)": -2.98}}, "barrier_eV": {"r²SCAN+rVV10": 0.69, "r²SCAN": 0.71, "rev-vdW-DF2": 0.7, "PBE0-D3(BJ)": 0.73}, "r²SCAN+rVV10": {"zero-point_energies_to_add_eV": {"before the top": 0.06, "top": -0.02, "products": 0.16}, "top's_imaginary_wavenumber_with_the_rest_of_the_film_held_per_cm": 404, "bare_film": {"M's_neighbours_Å": "N 1.77, N 1.78, C 1.82, N 1.83", "X's_neighbours_Å": "B 1.49, Si 1.74, Si 1.83", "angles_at_X_from_M_degrees": [97, 127], "distances_Å": {"M–X": 1.83}, "Bader_charges": {"M": 2.99, "X": -2.28}, "gap_at_Γ_eV": {"r²SCAN+rVV10": 2.67, "PBE0-D3(BJ)": 4.09}}, "before the top": {"distances_Å": {"M–X": 1.84, "M–Y": 3.7, "Y–H": 1.01, "X–H": 4.83}, "Bader_charges": {"M": 3.0, "X": -2.28, "Y": -0.8, "H": 0.7}, "Y's_neighbours_Å": "H 1.01", "gap_at_Γ_eV": {"r²SCAN+rVV10": 2.66, "PBE0-D3(BJ)": 4.09}}, "top": {"distances_Å": {"M–X": 1.97, "M–Y": 2.39, "Y–H": 1.11, "X–H": 1.38}, "Bader_charges": {"M": 2.97, "X": -2.18, "Y": -0.78, "H": 0.63}, "gap_at_Γ_eV": {"r²SCAN+rVV10": 2.66, "PBE0-D3(BJ)": 4.09}}, "products": {"distances_Å": {"M–X": 3.53, "M–Y": 1.62, "Y–H": 2.47, "X–H": 1.02}, "Bader_charges": {"M": 3.05, "X": -1.95, "Y": -0.88, "H": 0.43}, "Y's_neighbours_Å": "Si 1.62", "gap_at_Γ_eV": {"r²SCAN+rVV10": 2.59, "PBE0-D3(BJ)": 4.01}}, "atoms_about_M_at_the_top_Å": "Si(M) 0.00 0.00 0.00; N -0.30 1.26 1.18; N 0.14 -1.66 0.58; C 1.60 0.43 -0.75; N(X) -1.08 0.04 -1.65; H(H) -2.01 0.33 -0.67; H -1.28 1.16 1.42; F(Y) -2.36 0.05 0.34; B -0.08 0.79 -2.47; B 2.53 0.24 0.50; B 1.32 1.94 -1.22; Si -0.03 -2.76 -0.78; B 1.98 -0.22 -2.20; N 0.25 2.19 -2.24; N 0.94 0.02 -3.16; Si -2.06 -1.32 -2.27; N -1.55 -2.72 -1.57; H 0.67 -0.77 -3.74; N -3.64 -0.76 -2.00; B -4.41 -0.83 -0.78; B -3.81 0.45 -2.82; N -3.99 1.80 -2.30; N -4.92 0.47 -0.39; B -4.62 1.76 -1.01", "rates": {"25 °C": {"log10_prefactor_per_s": 13.6, "log10_rate_once_there_per_s": 1.8, "log10_rate_at_1_bar_per_s": 1.8, "its_range_over_the_methods": [1.2, 1.8], "free_energy_of_reaction_eV": -2.48}, "400 °C": {"log10_prefactor_per_s": 13.0, "log10_rate_once_there_per_s": 7.8, "log10_rate_at_1_bar_per_s": 5.2, "its_range_over_the_methods": [4.0, 5.2], "free_energy_of_reaction_eV": -1.88}, "900 °C": {"log10_prefactor_per_s": 12.9, "log10_rate_once_there_per_s": 9.9, "log10_rate_at_1_bar_per_s": 5.5, "its_range_over_the_methods": [4.8, 5.5], "free_energy_of_reaction_eV": -1.11}}}}, {"cell": 2, "atoms_M_and_X": [4, 86], "chosen_for": "a low top", "outcome": "The path has one saddle. M and X stay bonded in the products.", "over_the_free_gas_and_the_bare_film_eV": {"before the top": {"r²SCAN+rVV10": -0.91, "r²SCAN": -0.76, "rev-vdW-DF2": -0.84, "PBE0-D3(BJ)": -0.82}, "top": {"r²SCAN+rVV10": -0.74, "r²SCAN": -0.59, "rev-vdW-DF2": -0.68, "PBE0-D3(BJ)": -0.61}, "products": {"r²SCAN+rVV10": -2.22, "r²SCAN": -2.07, "rev-vdW-DF2": -1.97, "PBE0-D3(BJ)": -2.11}}, "barrier_eV": {"r²SCAN+rVV10": 0.17, "r²SCAN": 0.17, "rev-vdW-DF2": 0.16, "PBE0-D3(BJ)": 0.21}, "r²SCAN+rVV10": {"zero-point_energies_to_add_eV": {"before the top": 0.05, "top": -0.02, "products": 0.13}, "top's_imaginary_wavenumber_with_the_rest_of_the_film_held_per_cm": 176, "bare_film": {"M's_neighbours_Å": "N 1.76, N 1.77, N 1.86, C 1.93", "X's_neighbours_Å": "Si 1.80, Si 1.80, Si 1.86", "angles_at_X_from_M_degrees": [107, 119], "distances_Å": {"M–X": 1.86}, "Bader_charges": {"M": 2.89, "X": -2.25}, "gap_at_Γ_eV": {"r²SCAN+rVV10": 2.74, "PBE0-D3(BJ)": 4.3}}, "before the top": {"distances_Å": {"M–X": 1.91, "M–Y": 3.59, "Y–H": 1.01, "X–H": 1.53}, "Bader_charges": {"M": 2.88, "X": -2.2, "Y": -0.82, "H": 0.7}, "Y's_neighbours_Å": "H 1.01", "gap_at_Γ_eV": {"r²SCAN+rVV10": 2.78, "PBE0-D3(BJ)": 4.35}}, "top": {"distances_Å": {"M–X": 1.95, "M–Y": 2.7, "Y–H": 1.25, "X–H": 1.2}, "Bader_charges": {"M": 2.89, "X": -2.13, "Y": -0.8, "H": 0.61}, "gap_at_Γ_eV": {"r²SCAN+rVV10": 2.78, "PBE0-D3(BJ)": 4.34}}, "products": {"distances_Å": {"M–X": 2.17, "M–Y": 1.67, "Y–H": 2.48, "X–H": 1.02}, "Bader_charges": {"M": 3.02, "X": -1.93, "Y": -0.89, "H": 0.43}, "Y's_neighbours_Å": "Si 1.67", "gap_at_Γ_eV": {"r²SCAN+rVV10": 2.78, "PBE0-D3(BJ)": 4.35}}, "atoms_about_M_at_the_top_Å": "Si(M) 0.00 0.00 0.00; N 0.00 -1.71 0.38; N -0.37 0.13 -1.71; C 1.81 0.57 -0.03; N(X) -1.81 0.55 0.49; H(H) -1.63 0.14 1.60; B 0.14 -2.37 -0.91; F(Y) -0.88 -0.21 2.54; B -0.09 -0.98 -2.56; Si 2.47 -1.08 -1.12; Si -1.05 1.59 -2.21; C 1.11 -1.78 -2.10; N -1.08 2.69 -0.84; Si -2.93 -0.14 -0.80; Si -2.25 2.34 0.33; C -2.83 1.05 -2.23; H -0.56 0.38 4.18; H -0.75 -2.87 3.38; N -4.51 0.30 -0.13; N -0.71 0.59 5.18", "rates": {"25 °C": {"log10_prefactor_per_s": 13.0, "log10_rate_once_there_per_s": 10.1, "log10_rate_at_1_bar_per_s": 10.1, "its_range_over_the_methods": [9.5, 10.3], "free_energy_of_reaction_eV": -1.68}, "400 °C": {"log10_prefactor_per_s": 12.5, "log10_rate_once_there_per_s": 11.2, "log10_rate_at_1_bar_per_s": 10.9, "its_range_over_the_methods": [10.1, 10.9], "free_energy_of_reaction_eV": -1.1}, "900 °C": {"log10_prefactor_per_s": 12.4, "log10_rate_once_there_per_s": 11.6, "log10_rate_at_1_bar_per_s": 8.9, "its_range_over_the_methods": [8.3, 8.9], "free_energy_of_reaction_eV": -0.34}}}}, {"cell": 2, "atoms_M_and_X": [6, 66], "chosen_for": "being typical", "outcome": "The path has one saddle.", "over_the_free_gas_and_the_bare_film_eV": {"before the top": {"r²SCAN+rVV10": -0.52, "r²SCAN": -0.34, "rev-vdW-DF2": -0.38, "PBE0-D3(BJ)": -0.38}, "top": {"r²SCAN+rVV10": 0.85, "r²SCAN": 1.02, "rev-vdW-DF2": 0.96, "PBE0-D3(BJ)": 0.99}, "products": {"r²SCAN+rVV10": -0.79, "r²SCAN": -0.65, "rev-vdW-DF2": -0.52, "PBE0-D3(BJ)": -0.64}}, "barrier_eV": {"r²SCAN+rVV10": 1.37, "r²SCAN": 1.36, "rev-vdW-DF2": 1.34, "PBE0-D3(BJ)": 1.36}, "r²SCAN+rVV10": {"zero-point_energies_to_add_eV": {"before the top": 0.04, "top": -0.01, "products": 0.12}, "top's_imaginary_wavenumber_with_the_rest_of_the_film_held_per_cm": 639, "bare_film": {"M's_neighbours_Å": "N 1.72, N 1.75, N 1.76, N 1.78", "X's_neighbours_Å": "Si 1.75, Si 1.76, Si 1.78", "angles_at_X_from_M_degrees": [111, 122], "distances_Å": {"M–X": 1.78}, "Bader_charges": {"M": 3.08, "X": -2.32}, "gap_at_Γ_eV": {"r²SCAN+rVV10": 2.74, "PBE0-D3(BJ)": 4.3}}, "before the top": {"distances_Å": {"M–X": 1.8, "M–Y": 3.05, "Y–H": 1.05, "X–H": 2.99}, "Bader_charges": {"M": 3.07, "X": -2.32, "Y": -0.8, "H": 0.67}, "Y's_neighbours_Å": "H 1.05", "gap_at_Γ_eV": {"r²SCAN+rVV10": 2.8, "PBE0-D3(BJ)": 4.37}}, "top": {"distances_Å": {"M–X": 1.89, "M–Y": 2.29, "Y–H": 1.12, "X–H": 1.39}, "Bader_charges": {"M": 3.07, "X": -2.22, "Y": -0.79, "H": 0.63}, "gap_at_Γ_eV": {"r²SCAN+rVV10": 2.76, "PBE0-D3(BJ)": 4.32}}, "products": {"distances_Å": {"M–X": 2.99, "M–Y": 1.65, "Y–H": 2.62, "X–H": 1.02}, "Bader_charges": {"M": 3.1, "X": -1.99, "Y": -0.88, "H": 0.45}, "Y's_neighbours_Å": "Si 1.65", "gap_at_Γ_eV": {"r²SCAN+rVV10": 2.73, "PBE0-D3(BJ)": 4.29}}, "atoms_about_M_at_the_top_Å": "Si(M) 0.00 0.00 0.00; N 0.39 -0.64 1.54; N -1.49 -0.82 -0.37; N 1.14 -0.35 -1.27; N(X) -0.41 1.85 -0.07; H(H) 0.97 1.83 0.03; F(Y) 1.84 1.28 0.47; H 1.27 -0.25 1.91; B -1.74 -0.27 -1.71; B 0.49 -1.17 -2.31; Si -0.90 -0.21 2.60; B -2.17 -1.74 0.59; N -0.90 -0.82 -2.71; Si -0.50 2.63 1.55; Si 2.80 0.24 -1.35; N -1.08 1.47 2.61; Si -1.90 2.38 -0.95; N -2.45 1.04 -1.91; H 2.15 2.48 -1.80; N 1.06 3.26 1.81; N 3.00 1.96 -1.58; H 1.59 3.56 0.99; N 4.07 -0.18 -0.15; N -3.06 2.68 0.28", "rates": {"25 °C": {"log10_prefactor_per_s": 13.3, "log10_rate_once_there_per_s": -9.9, "log10_rate_at_1_bar_per_s": -9.9, "its_range_over_the_methods": [-11.5, -9.9], "free_energy_of_reaction_eV": -0.26}, "400 °C": {"log10_prefactor_per_s": 13.0, "log10_rate_once_there_per_s": 2.7, "log10_rate_at_1_bar_per_s": -1.0, "its_range_over_the_methods": [-2.3, -1.0], "free_energy_of_reaction_eV": 0.31}, "900 °C": {"log10_prefactor_per_s": 12.9, "log10_rate_once_there_per_s": 7.0, "log10_rate_at_1_bar_per_s": 1.7, "its_range_over_the_methods": [1.0, 1.7], "free_energy_of_reaction_eV": 1.06}}}}, {"cell": 2, "atoms_M_and_X": [11, 86], "chosen_for": "a low top", "outcome": "The path has one saddle. M and X stay bonded in the products.", "over_the_free_gas_and_the_bare_film_eV": {"before the top": {"r²SCAN+rVV10": -0.91, "r²SCAN": -0.76, "rev-vdW-DF2": -0.84, "PBE0-D3(BJ)": -0.82}, "top": {"r²SCAN+rVV10": -0.34, "r²SCAN": -0.19, "rev-vdW-DF2": -0.29, "PBE0-D3(BJ)": -0.23}, "products": {"r²SCAN+rVV10": -1.0, "r²SCAN": -0.84, "rev-vdW-DF2": -0.85, "PBE0-D3(BJ)": -0.86}}, "barrier_eV": {"r²SCAN+rVV10": 0.57, "r²SCAN": 0.57, "rev-vdW-DF2": 0.55, "PBE0-D3(BJ)": 0.6}, "r²SCAN+rVV10": {"zero-point_energies_to_add_eV": {"before the top": 0.05, "top": 0.04, "products": 0.13}, "top's_imaginary_wavenumber_with_the_rest_of_the_film_held_per_cm": 169, "bare_film": {"M's_neighbours_Å": "N 1.76, N 1.78, N 1.80, C 1.88", "X's_neighbours_Å": "Si 1.80, Si 1.80, Si 1.86", "angles_at_X_from_M_degrees": [100, 107], "distances_Å": {"M–X": 1.8}, "Bader_charges": {"M": 2.99, "X": -2.25}, "gap_at_Γ_eV": {"r²SCAN+rVV10": 2.74, "PBE0-D3(BJ)": 4.3}}, "before the top": {"distances_Å": {"M–X": 1.83, "M–Y": 3.55, "Y–H": 1.01, "X–H": 1.53}, "Bader_charges": {"M": 2.99, "X": -2.2, "Y": -0.82, "H": 0.7}, "Y's_neighbours_Å": "H 1.01", "gap_at_Γ_eV": {"r²SCAN+rVV10": 2.78, "PBE0-D3(BJ)": 4.35}}, "top": {"distances_Å": {"M–X": 1.89, "M–Y": 2.42, "Y–H": 1.45, "X–H": 1.1}, "Bader_charges": {"M": 2.98, "X": -2.1, "Y": -0.82, "H": 0.58}, "gap_at_Γ_eV": {"r²SCAN+rVV10": 2.79, "PBE0-D3(BJ)": 4.36}}, "products": {"distances_Å": {"M–X": 2.0, "M–Y": 1.7, "Y–H": 2.06, "X–H": 1.02}, "Bader_charges": {"M": 3.02, "X": -1.97, "Y": -0.87, "H": 0.46}, "Y's_neighbours_Å": "Si 1.70", "gap_at_Γ_eV": {"r²SCAN+rVV10": 2.76, "PBE0-D3(BJ)": 4.33}}, "atoms_about_M_at_the_top_Å": "Si(M) 0.00 0.00 0.00; N -0.06 -1.60 -0.70; N -1.58 0.53 0.58; N(X) 1.19 0.79 1.24; C 0.11 1.22 -1.47; H(H) 0.79 0.13 2.03; B -1.50 -1.64 -0.95; F(Y) -0.01 -1.07 2.18; B -1.85 1.88 0.44; N 2.60 0.34 -0.99; Si 0.69 2.57 1.05; Si 1.87 1.78 -1.49; Si 2.98 0.22 0.70; N 1.88 2.88 -0.11; N 2.98 -1.48 1.14; H -0.88 -2.37 2.90; N -1.19 -3.04 3.65", "rates": {"25 °C": {"log10_prefactor_per_s": 12.1, "log10_rate_once_there_per_s": 2.5, "log10_rate_at_1_bar_per_s": 2.5, "its_range_over_the_methods": [2.0, 2.8], "free_energy_of_reaction_eV": -0.46}, "400 °C": {"log10_prefactor_per_s": 12.0, "log10_rate_once_there_per_s": 7.8, "log10_rate_at_1_bar_per_s": 7.5, "its_range_over_the_methods": [6.6, 7.5], "free_energy_of_reaction_eV": 0.12}, "900 °C": {"log10_prefactor_per_s": 12.0, "log10_rate_once_there_per_s": 9.6, "log10_rate_at_1_bar_per_s": 6.8, "its_range_over_the_methods": [6.2, 6.8], "free_energy_of_reaction_eV": 0.88}}}}, {"cell": 2, "atoms_M_and_X": [17, 77], "chosen_for": "being typical", "outcome": "The path has one saddle. The products' lowest form is 0.13 eV under the path's own end. M and X stay bonded in the products.", "over_the_free_gas_and_the_bare_film_eV": {"before the top": {"r²SCAN+rVV10": 0.08, "r²SCAN": 0.28, "rev-vdW-DF2": 0.16, "PBE0-D3(BJ)": 0.15}, "top": {"r²SCAN+rVV10": 0.78, "r²SCAN": 0.97, "rev-vdW-DF2": 0.78, "PBE0-D3(BJ)": 0.86}, "products": {"r²SCAN+rVV10": -0.1, "r²SCAN": 0.08, "rev-vdW-DF2": -0.03, "PBE0-D3(BJ)": -0.09}}, "barrier_eV": {"r²SCAN+rVV10": 0.7, "r²SCAN": 0.69, "rev-vdW-DF2": 0.62, "PBE0-D3(BJ)": 0.71}, "r²SCAN+rVV10": {"zero-point_energies_to_add_eV": {"before the top": 0.06, "top": -0.01, "products": 0.12}, "top's_imaginary_wavenumber_with_the_rest_of_the_film_held_per_cm": 772, "bare_film": {"M's_neighbours_Å": "N 1.72, N 1.74, N 1.74, N 1.75", "X's_neighbours_Å": "B 1.51, Si 1.69, Si 1.74", "angles_at_X_from_M_degrees": [116, 121], "distances_Å": {"M–X": 1.74}, "Bader_charges": {"M": 3.1, "X": -2.31}, "gap_at_Γ_eV": {"r²SCAN+rVV10": 2.74, "PBE0-D3(BJ)": 4.3}}, "before the top": {"distances_Å": {"M–X": 1.76, "M–Y": 2.48, "Y–H": 1.01, "X–H": 2.63}, "Bader_charges": {"M": 3.11, "X": -2.29, "Y": -0.8, "H": 0.7}, "Y's_neighbours_Å": "H 1.01", "other_bonds_changed": {"made": {"B–N": 1}}, "gap_at_Γ_eV": {"r²SCAN+rVV10": 2.78, "PBE0-D3(BJ)": 4.32}}, "top": {"distances_Å": {"M–X": 1.85, "M–Y": 2.09, "Y–H": 1.16, "X–H": 1.31}, "Bader_charges": {"M": 3.12, "X": -2.2, "Y": -0.79, "H": 0.61}, "other_bonds_changed": {"made": {"B–N": 1}}, "gap_at_Γ_eV": {"r²SCAN+rVV10": 2.69, "PBE0-D3(BJ)": 4.21}}, "products": {"distances_Å": {"M–X": 1.93, "M–Y": 1.68, "Y–H": 3.37, "X–H": 1.07}, "Bader_charges": {"M": 3.15, "X": -2.08, "Y": -0.88, "H": 0.49}, "Y's_neighbours_Å": "Si 1.68", "other_bonds_changed": {"made": {"B–N": 1}}, "gap_at_Γ_eV": {"r²SCAN+rVV10": 2.64, "PBE0-D3(BJ)": 4.15}}, "atoms_about_M_at_the_top_Å": "Si(M) 0.00 0.00 0.00; N 1.29 -0.59 0.99; N -0.17 1.54 -0.77; N -1.27 0.31 1.16; N(X) -0.63 -1.40 -1.02; H(H) 0.39 -0.99 -1.72; F(Y) 1.38 -0.40 -1.52; H -0.94 2.07 -0.35; B -2.55 -0.23 1.19; B 0.05 -2.76 -0.70; Si 1.30 0.17 2.54; Si -2.19 -1.30 -1.78; Si 0.63 2.31 -2.06; N 0.32 -3.21 0.65; N 0.75 1.18 -3.40; N 0.91 -3.32 -1.66; N -2.22 -0.18 -3.12; H 3.87 -0.06 -0.83; H 0.92 -2.92 -2.60; Si -0.66 0.09 -4.00; N 0.23 -1.29 -4.28; N -2.73 -2.84 -2.29; N 3.36 -0.52 -3.50", "rates": {"25 °C": {"log10_prefactor_per_s": 13.7, "log10_rate_once_there_per_s": 2.0, "log10_rate_at_1_bar_per_s": -7.3, "its_range_over_the_methods": [-10.6, -7.3], "free_energy_of_reaction_eV": 0.45}, "400 °C": {"log10_prefactor_per_s": 13.2, "log10_rate_once_there_per_s": 8.0, "log10_rate_at_1_bar_per_s": -0.4, "its_range_over_the_methods": [-1.8, -0.4], "free_energy_of_reaction_eV": 1.06}, "900 °C": {"log10_prefactor_per_s": 13.1, "log10_rate_once_there_per_s": 10.1, "log10_rate_at_1_bar_per_s": 2.1, "its_range_over_the_methods": [1.3, 2.1], "free_energy_of_reaction_eV": 1.85}}}}, {"cell": 3, "atoms_M_and_X": [28, 77], "chosen_for": "being typical", "outcome": "Once put beside the bond, the molecule falls apart with no barrier. It was let go from a structure that the potential had relaxed with the molecule held together, which is no minimum, and which r²SCAN+rVV10 at 400 eV puts about 1.9 eV over the free gas. M and X stay bonded in the products.", "over_the_free_gas_and_the_bare_film_eV": {"products": {"r²SCAN+rVV10": 0.16, "r²SCAN": 0.35, "rev-vdW-DF2": 0.28, "PBE0-D3(BJ)": 0.11}}, "r²SCAN+rVV10": {"zero-point_energies_to_add_eV": {"products": 0.14}, "bare_film": {"M's_neighbours_Å": "N 1.67, N 1.81, N 1.85, C 1.87", "X's_neighbours_Å": "Si 1.67, Si 1.70, Si 1.76", "angles_at_X_from_M_degrees": [124, 140], "distances_Å": {"M–X": 1.67}, "Bader_charges": {"M": 2.98, "X": -2.33}, "gap_at_Γ_eV": {"r²SCAN+rVV10": 2.25, "PBE0-D3(BJ)": 3.82}}, "products": {"distances_Å": {"M–X": 1.82, "M–Y": 1.74, "Y–H": 2.15, "X–H": 1.05}, "Bader_charges": {"M": 3.04, "X": -2.04, "Y": -0.89, "H": 0.45}, "Y's_neighbours_Å": "Si 1.74", "other_bonds_changed": {"made": {"Si(M)–N": 1, "B–N": 1}}, "gap_at_Γ_eV": {"r²SCAN+rVV10": 2.27, "PBE0-D3(BJ)": 3.85}}, "atoms_about_M_in_the_products_Å": "Si(M) 0.00 0.00 0.00; F(Y) -0.76 -1.16 -1.04; N(X) 1.39 -1.14 0.24; N 0.85 0.41 -1.58; N -1.18 -0.77 1.28; C 0.40 1.59 1.16; N -1.76 1.18 -0.64; H(H) 1.14 -1.92 -0.41; H -2.52 0.51 -0.59; Si -1.41 2.12 0.82; B 0.85 1.74 -2.03; B 1.47 -0.61 -2.48; Si -2.17 -2.12 0.64; Si 3.06 -0.81 -0.56; Si 2.17 -2.14 1.47; N -1.05 -3.43 0.20; N 2.80 -1.13 -2.22; N -3.21 -1.97 -0.72; N 2.43 -1.09 2.81; Si -0.55 -3.64 -1.49; N -1.39 -2.68 -2.72; N 1.18 -3.56 -1.66; N 3.53 -2.17 0.40; Si -2.94 -1.81 -2.37; H 1.44 -3.07 -2.53; N 1.53 -3.72 1.38", "rates": {"25 °C": {"free_energy_of_reaction_eV": 0.72}, "400 °C": {"free_energy_of_reaction_eV": 1.34}, "900 °C": {"free_energy_of_reaction_eV": 2.15}}}}], "run_times": ["r²SCAN+rVV10 relaxation of the film alone, in VASP, 3 runs (124 atoms): 231 to 258 s each on 16 vCPUs (AMD EPYC, Intel Xeon).", "a search for the reaction's paths with the learned potential PET-MAD and D3(BJ), 3 runs (126 atoms): 7,465 to 10,372 s each on 8 vCPUs (AMD EPYC).", "r²SCAN+rVV10 search for the saddle and its two sides, in VASP, with the learned potential PET-MAD choosing the steps, 7 runs (126 atoms): 1,119 to 17,315 s each on 16 vCPUs (AMD EPYC, Intel Xeon).", "r²SCAN+rVV10 relaxation of the products, in VASP, with the learned potential PET-MAD choosing the steps, 7 runs (126 atoms): 157 to 1,430 s each on 16 vCPUs (AMD EPYC, Intel Xeon).", "r²SCAN+rVV10 relaxation of the film once the gas is taken out, in VASP, with the learned potential PET-MAD choosing the steps, 6 runs (124 atoms): 214 to 444 s each on 16 vCPUs (AMD EPYC, Intel Xeon).", "a search for the molecule's other poses with the learned potential PET-MAD and D3(BJ), 5 runs (126 atoms): 91 to 152 s each on 4 vCPUs (AMD EPYC).", "single points in r²SCAN+rVV10, then rev-vdW-DF2, then r²SCAN, then PBE0-D3(BJ), in VASP, 20 runs (2 to 126 atoms): 238 to 2,101 s each on 16 vCPUs (AMD EPYC, Intel Xeon).", "r²SCAN+rVV10 vibrations of the reacting atoms, by finite differences, in VASP, 22 runs (124 to 126 atoms): 447 to 1,579 s each on 16 vCPUs (AMD EPYC, Intel Xeon).", "r²SCAN+rVV10 single points with no spin, opposed spins and as a triplet, in VASP, 11 runs (126 atoms): 348 to 733 s each on 16 vCPUs (AMD EPYC, Intel Xeon).", "r²SCAN+rVV10 relaxation of the intact molecule, in VASP, with the learned potential PET-MAD choosing the steps, 2 runs (126 atoms): 221 to 533 s each on 16 vCPUs (AMD EPYC).", "r²SCAN+rVV10 relaxation and vibrations of the free gas, in VASP (2 atoms): 341 s on 16 vCPUs (Intel Xeon)."]}